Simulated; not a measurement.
{"formula": "Cd2Sn2Sb3P", "space_group": "C2", "property": "Seebeck coefficient against doping and temperature", "of": {"carriers": "holes"}, "method": {"name": "Boltzmann equation at a constant relaxation time, on HSE06's bands with spin–orbit coupling, as our own script fitted them to its levels and r²SCAN's", "program": "The DFT code and BoltzTraP2 26.3.1", "known_error": "In our tests on five undoped semimetals at 300 K, it had the wrong sign in two, and missed the measured coefficients by 8 to 79 μV/K, while it gave another, Fe₂VAl, a false gap of about 1 eV. In later tests with the DFT code on ScAs and WSi₂, whose bands overlap by over 1 eV, it had the right signs, and missed their small coefficients by up to 7 μV/K. In our tests on 16 doped crystals with gaps under 1 eV in r²SCAN, it missed 66 measured coefficients by 20 μV/K in the median, and nine in ten by under 70."}, "notes": ["BoltzTraP2 interpolated the bands from 341 k-points that symmetry leaves distinct, and misses further points near the edges by about 3 meV.", "The undoped values hang on the gap, and the coefficient above all on the assumption that electrons and holes have the same relaxation time. At 300 K they hold only for a perfect crystal, since a real one's defects can outnumber so few carriers.", "Each mass is that of one parabolic band with as many holes and the same conductivity or Seebeck coefficient. Those are of the holes alone, and count the undoped crystal's own among them.", "The values without an axis are for grains of all orientations side by side. In so low a symmetry the axes are the conductivity's principal ones, which are found anew at each doping and temperature.", "While one sign of carrier conducts, the coefficient depends on how the relaxation time changes with energy, and not on its length. The second set of values has scattering in proportion to the density of states, which in doped crystals missed measurements by more, nearly always falling short, and sometimes had the wrong sign.", "Doping only moves the Fermi level in the static crystal's bands, which is crude at 10²¹ per cm³. Phonon drag and polarons are left out, and whether the crystal can be so doped or so heated isn't calculated."], "caution": "Some of these results are doubtful; see the notes after them.", "structure": {"cell": {"a": 13.976, "b": 6.402, "c": 6.34, "beta": 116.14}, "sites": [["Cd", "4c", 0.1145, 0, 0.841], ["Sn", "4c", 0.121, 0.4638, 0.3845], ["Sb", "2a", 0, 0.7268, 0], ["Sb", "4c", 0.2497, 0.7253, 0.758], ["P", "2b", 0, 0.2407, 0.5]], "relaxed_in": "r²SCAN+rVV10", "starting_structure": "a calculated one from the Open Quantum Materials Database"}, "values": {"net_doping_per_cm3": [1e+18, 1e+19, 1e+20, 1e+21], "seebeck_coefficient_microvolt_per_K": {"300 K": [359, 190, 80, 28], "600 K": [221, 299, 145, 56], "900 K": [-64, 291, 197, 81]}, "seebeck_coefficient_with_scattering_by_density_of_states_microvolt_per_K": {"300 K": [242, 96, 37, 2], "600 K": [-285, 83, 71, 5], "900 K": [-163, -200, 73, 11]}, "seebeck_coefficient_by_axis_microvolt_per_K": {"best conducting": {"300 K": [342, 174, 74, 27], "600 K": [256, 284, 136, 53], "900 K": [-36, 292, 188, 77]}, "second": {"300 K": [384, 205, 81, 28], "600 K": [211, 307, 147, 56], "900 K": [-72, 292, 200, 82]}, "third": {"300 K": [385, 218, 90, 30], "600 K": [158, 323, 159, 60], "900 K": [-96, 287, 211, 87]}}, "conductivity_over_relaxation_time_1e18_per_ohm_m_s": {"300 K": [0.1, 0.89, 7.0, 48], "600 K": [0.12, 0.76, 6.7, 47], "900 K": [0.5, 0.76, 6.2, 45]}, "conductivity_over_relaxation_time_by_axis_1e18_per_ohm_m_s": {"best conducting": {"300 K": [0.18, 1.5, 10, 62], "600 K": [0.17, 1.2, 9.4, 60], "900 K": [0.64, 1.1, 8.5, 57]}, "second": {"300 K": [0.075, 0.73, 6.4, 45], "600 K": [0.1, 0.66, 6.1, 44], "900 K": [0.47, 0.69, 5.7, 42]}, "third": {"300 K": [0.046, 0.44, 4.7, 38], "600 K": [0.079, 0.45, 4.5, 37], "900 K": [0.41, 0.52, 4.4, 36]}}, "undoped_seebeck_coefficient_microvolt_per_K": {"300 K": -341, "600 K": -175, "900 K": -125}, "undoped_seebeck_coefficient_with_scattering_by_density_of_states_microvolt_per_K": {"300 K": -452, "600 K": -214, "900 K": -140}, "undoped_seebeck_coefficient_by_axis_microvolt_per_K": {"best conducting": {"300 K": -271, "600 K": -149, "900 K": -105}, "second": {"300 K": -371, "600 K": -181, "900 K": -132}, "third": {"300 K": -414, "600 K": -206, "900 K": -146}}, "undoped_conductivity_over_relaxation_time_1e18_per_ohm_m_s": {"300 K": 0.0044, "600 K": 0.15, "900 K": 0.6}, "undoped_conductivity_over_relaxation_time_by_axis_1e18_per_ohm_m_s": {"best conducting": {"300 K": 0.0055, "600 K": 0.19, "900 K": 0.74}, "second": {"300 K": 0.0041, "600 K": 0.14, "900 K": 0.56}, "third": {"300 K": 0.0036, "600 K": 0.13, "900 K": 0.49}}, "undoped_carriers_of_each_sign_per_cm3": {"300 K": 5600000000000000.0, "600 K": 2.5e+17, "900 K": 1.3e+18}, "fermi_level_below_the_valence_band_top_eV": {"300 K": [-0.03, 0.04, 0.16, 0.48], "600 K": [-0.15, -0.02, 0.14, 0.47], "900 K": [-0.24, -0.11, 0.1, 0.45]}, "conductivity_mass_in_electron_masses": {"300 K": [0.28, 0.32, 0.4, 0.59], "600 K": [0.36, 0.37, 0.42, 0.6], "900 K": [0.42, 0.42, 0.46, 0.63]}, "seebeck_mass_in_electron_masses": {"300 K": [0.35, 0.41, 0.6, 0.93], "600 K": [0.5, 0.52, 0.63, 0.95], "900 K": [0.6, 0.61, 0.68, 0.94]}, "highest_power_factor_over_relaxation_time_1e10_W_per_m_K2_s": {"300 K": 4.5, "600 K": 15, "900 K": 30}, "doping_at_that_power_factor_per_cm3": {"300 K": 9e+19, "600 K": 1e+21, "900 K": 7e+20}, "seebeck_coefficient_at_that_power_factor_microvolt_per_K": {"300 K": 83, "600 K": 56, "900 K": 94}, "with_a_coefficient_of_at_least_100_microvolt_per_K": {"highest_power_factor_over_relaxation_time_1e10_W_per_m_K2_s": {"300 K": 4.4, "600 K": 15, "900 K": 30}, "doping_at_that_power_factor_per_cm3": {"300 K": 6e+19, "600 K": 2e+20, "900 K": 6e+20}, "seebeck_coefficient_at_that_power_factor_microvolt_per_K": {"300 K": 101, "600 K": 103, "900 K": 101}}, "gap_of_these_bands_eV": 0.26}, "ground_state": {"method": "r²SCAN+rVV10", "program": "dft", "energy_above_hull_meV_per_atom": 17, "magnetic_order": "none"}, "notes_on_the_results": {"notes": ["The bands are r²SCAN's, corrected by a fit to HSE06's own levels at 61 k-points. Near the edges the fit misses a point that is left out of it by about 18 meV, on average.", "The bands have a gap of 0.26 eV, against a gap of 0.04 eV in r²SCAN with spin–orbit coupling. HSE06 was made self-consistent on a thin k-mesh, which can widen a narrow gap by about 0.05 eV.", "Within 0.3 eV of their top, the valence bands have maxima at Γ (one valley) and at Γ (one valley, 0.08 eV lower).", "The undoped crystal's own electrons and holes change the coefficient by 10 μV/K or more up to 10¹⁸ per cm³ at 600 K and up to 10¹⁹ at 900 K, and the second set's often at heavier doping and lower temperature too. Those values, of which some even have their sign reversed, hang on the gap, and on giving electrons and holes the same relaxation time.", "The highest power factor is sought among the dopings of 10¹⁷ to 10²¹ per cm³ that give the coefficient the carriers' own sign, and leave the Fermi level within 0.5 eV of the gap. At 600 K it is still rising at one of those limits. At 300, 600 and 900 K its coefficient is under 100 μV/K in size, so the carriers' own conduction of heat would leave a poor thermoelectric.", "The remaining notes are on the crystal's structure and ground state.", "In r²SCAN+rVV10, a gap as narrow as this crystal's is often half the real one, or less."]}, "run_times": {"this_property": ["r²SCAN single point, 2 runs (8 atoms): 19 s (36 k-points) and 27 s (360 k-points) on 4 vCPUs.", "r²SCAN single point with band energies, 3 runs (8 atoms, 200 k-points): from 32 s (bands at 5 k-points) to 1.8 min (bands at 242 k-points) on 4 vCPUs (Intel Xeon), summing to 3.0 min.", "r²SCAN+SOC single point with band energies, 7 runs (8 atoms, 200 k-points): from 45 s (bands at 7 k-points) to 83 s (bands at 78 k-points) on 16 vCPUs (AMD EPYC), summing to 7.2 min.", "Gaussian-process model of a hybrid's correction to the bands, 5 runs: 1 to 2 s each on 4 vCPUs (AMD EPYC), summing to 7 s.", "HSE06+SOC single point with band energies, 4 runs (8 atoms, 16 k-points, light settings): from 3.3 min (bands at 12 k-points) to 5.6 min (bands at 18 k-points) on 16 vCPUs (AMD EPYC), summing to 17 min.", "BoltzTraP2, band interpolation and Boltzmann transport (8 atoms, 10 bands, 341 irreducible k-points): 12 s on 4 vCPUs (AMD EPYC).", "BoltzTraP2, band interpolation and search for valleys (8 atoms, 10 bands, 341 irreducible k-points): 11 s on 4 vCPUs (AMD EPYC).", "Together these used 6.6 vCPU-hours."]}}